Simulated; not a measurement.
{"formula": "RbDy2Ag3Te5", "space_group": "Cmcm", "property": "Bader charges", "method": {"name": "r²SCAN+rVV10, with Bader's analysis of the density", "program": "our DFT code", "known_error": "In our tests on ten compounds of lanthanides with 4f in the core, our DFT code's charge on the lanthanide was 0.03 to 0.08 e higher than VASP's, and no other element's differed by more."}, "notes": ["Sites are numbered by element in the order of the structure's list, and are given only where an element's atoms differ by 0.05 e or more.", "A Bader charge is not an oxidation state: in a salt it's usually smaller, and in an alloy it also counts how the atoms share the space.", "Our own script averages the atoms' charges, and gives any maximum of the density on a bond between two like atoms of a non-metal or metalloid to those atoms.", "The values leave out spin–orbit coupling.", "The remaining notes are on the crystal's structure and ground state.", "Dy is calculated as trivalent, with its 4f electrons held in the core, so their moment and levels are left out. Its PAW file is pslibrary's, regenerated with an added f projector that was set by agreement with VASP.", "r²SCAN+rVV10 puts Cu's and Ag's filled d levels too high, so such a compound's gap is typically 0.6 to 1.1 eV too narrow, and can close.", "With spin–orbit coupling a gap in r²SCAN+rVV10 is usually too narrow, so it needn't be nearer the real one than the gap without.", "The ground state's values with spin–orbit coupling are our DFT code's without it, plus the changes that VASP finds in r²SCAN, since our DFT code can't add it with our PAW files that hold 4f electrons in the core."], "caution": "The crystal's structure or ground state is in some doubt; see the notes after the results.", "values": {"mean_charges_e": {"Rb": 0.8, "Ag": 0.1, "Dy": 1.78, "Te": -0.93}, "charges_of_unlike_sites_e": {"Ag1": 0.05, "Ag2": 0.13, "Te1": -0.88, "Te2": -0.99, "Te3": -0.9}, "mean_basin_volumes_Å3": {"Rb": 28.4, "Ag": 22.6, "Dy": 17.8, "Te": 39.8}}, "structure": {"cell": {"a": 4.519, "b": 15.975, "c": 18.305}, "sites": [["Rb", "4c", 0, 0.0563, 0.25], ["Ag", "4c", 0, 0.3351, 0.25], ["Ag", "8f", 0, 0.416, 0.5296], ["Dy", "8f", 0, 0.1912, 0.5949], ["Te", "4c", 0, 0.7364, 0.25], ["Te", "8f", 0, 0.1754, 0.0724], ["Te", "8f", 0, 0.4388, 0.1232]], "relaxed_in": "r²SCAN+rVV10", "starting_structure": "a measured one from the Crystallography Open Database"}, "ground_state": {"method": "r²SCAN+rVV10", "program": "our DFT code", "energy_above_hull_meV_per_atom": 0, "magnetic_order_without_4f_moments": "none"}, "notes_on_the_results": {"notes": ["The remaining notes are on the crystal's structure and ground state.", "The ground state's band edges weren't searched for again with spin–orbit coupling, so its gap with that may be too wide."]}, "run_times": {"this_property": ["Our DFT code, r²SCAN+rVV10 single point with Bader charges (22 atoms, 54 k-points): 33 s on 16 vCPUs (AMD EPYC)."]}}